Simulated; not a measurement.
{"formula": "SrGeN", "space_group": "P4/nmm", "property": "band gap", "method": {"name": "HSE06, without phonons or spin–orbit coupling", "program": "dft", "known_error": "In our tests HSE06 closed several narrow gaps, of up to 0.3 eV, and an optical one of 0.75 eV. A zero can also be false where the real crystal has a lower symmetry."}, "notes": ["The calculation keeps the crystal's symmetry, so it could miss a gap that needs orbitals or charges to order, or atoms to pair."], "values": {"band_gap_eV": 0.0}, "structure": {"origin_choice": 2, "cell": {"a": 3.874, "c": 7.436}, "sites": [["Sr", "2c", 0.25, 0.25, 0.1643], ["Ge", "2c", 0.25, 0.25, 0.5737], ["N", "2c", 0.25, 0.25, 0.8185]], "relaxed_in": "r²SCAN", "starting_structure": "a calculated one, made by putting other elements into a structure from the Materials Project or the Crystallography Open Database and relaxing it with the learned potential PET-OMat"}, "ground_state": {"method": "r²SCAN", "program": "dft", "energy_above_hull_meV_per_atom": 56, "band_gap_eV": 0.0, "magnetic_order": "none"}, "run_times": {"this_property": ["HSE06 single point with band energies (6 atoms, 128 k-points, bands at 3 k-points): 16 s on 16 vCPUs (AMD EPYC)."]}}